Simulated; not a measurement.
{"formula": "RuGa2", "space_group": "Fddd", "property": "Seebeck coefficient against doping and temperature", "of": {"carriers": "holes"}, "method": {"name": "Boltzmann equation at a constant relaxation time, on r²SCAN's bands with spin–orbit coupling", "program": "The DFT code and BoltzTraP2 26.3.1", "known_error": "In our tests on 18 doped crystals with gaps under 1 eV in r²SCAN, it missed 76 measured coefficients by 24 μV/K in the median, and nine in ten by under 100."}, "notes": ["BoltzTraP2 interpolated the bands from 363 k-points that symmetry leaves distinct, and misses further points near the edges by about 1 meV.", "In an intermetallic compound of a transition metal, HSE06 can make the gap far too wide.", "The undoped values hang on the gap, and the coefficient above all on the assumption that electrons and holes have the same relaxation time.", "Each mass is that of one parabolic band with as many holes and the same conductivity or Seebeck coefficient. Those are of the holes alone, and count the undoped crystal's own among them.", "The values without an axis are for grains of all orientations side by side.", "While one sign of carrier conducts, the coefficient depends on how the relaxation time changes with energy, and not on its length. The second set of values has scattering in proportion to the density of states, which in doped crystals missed measurements by more, nearly always falling short, and sometimes had the wrong sign.", "Doping only moves the Fermi level in the static crystal's bands, which is crude at 10²¹ per cm³. Phonon drag and polarons are left out, and whether the crystal can be so doped or so heated isn't calculated.", "The remaining notes are on the crystal's structure and ground state.", "In an intermetallic compound, boride, carbide or silicide of a transition metal, the gap in r²SCAN can be too wide as well as too narrow."], "caution": "Some of these results are doubtful; see the notes after them.", "values": {"net_doping_per_cm3": [1e+18, 1e+19, 1e+20, 1e+21], "seebeck_coefficient_microvolt_per_K": {"300 K": [294, 124, 54, null], "600 K": [188, 193, 100, null], "900 K": [143, 164, 149, null]}, "seebeck_coefficient_with_scattering_by_density_of_states_microvolt_per_K": {"300 K": [246, 85, 15, null], "600 K": [204, 139, 32, null], "900 K": [149, 134, 55, null]}, "seebeck_coefficient_by_axis_microvolt_per_K": {"a": {"300 K": [295, 124, 46, null], "600 K": [228, 194, 89, null], "900 K": [180, 184, 137, null]}, "b": {"300 K": [294, 125, 60, null], "600 K": [153, 192, 111, null], "900 K": [115, 150, 166, null]}, "c": {"300 K": [293, 124, 61, null], "600 K": [146, 191, 109, null], "900 K": [109, 143, 152, null]}}, "conductivity_over_relaxation_time_1e18_per_ohm_m_s": {"300 K": [0.14, 1.3, 12, null], "600 K": [0.65, 1.4, 11, null], "900 K": [2.4, 2.9, 10, null]}, "conductivity_over_relaxation_time_by_axis_1e18_per_ohm_m_s": {"a": {"300 K": [0.22, 2.0, 16, null], "600 K": [0.95, 2.2, 16, null], "900 K": [3.3, 4.0, 14, null]}, "b": {"300 K": [0.094, 0.89, 8.6, null], "600 K": [0.47, 0.99, 8.6, null], "900 K": [1.9, 2.2, 8.0, null]}, "c": {"300 K": [0.1, 0.99, 9.8, null], "600 K": [0.53, 1.1, 9.7, null], "900 K": [2.1, 2.4, 8.7, null]}}, "undoped_seebeck_coefficient_microvolt_per_K": {"300 K": 344, "600 K": 177, "900 K": 140}, "undoped_seebeck_coefficient_with_scattering_by_density_of_states_microvolt_per_K": {"300 K": 422, "600 K": 212, "900 K": 151}, "undoped_seebeck_coefficient_by_axis_microvolt_per_K": {"a": {"300 K": 419, "600 K": 228, "900 K": 179}, "b": {"300 K": 294, "600 K": 135, "900 K": 110}, "c": {"300 K": 251, "600 K": 126, "900 K": 105}}, "undoped_conductivity_over_relaxation_time_1e18_per_ohm_m_s": {"300 K": 0.018, "600 K": 0.6, "900 K": 2.4}, "undoped_conductivity_over_relaxation_time_by_axis_1e18_per_ohm_m_s": {"a": {"300 K": 0.027, "600 K": 0.86, "900 K": 3.3}, "b": {"300 K": 0.013, "600 K": 0.44, "900 K": 1.9}, "c": {"300 K": 0.015, "600 K": 0.49, "900 K": 2.0}}, "undoped_carriers_of_each_sign_per_cm3": {"300 K": 1.2e+17, "600 K": 4.2e+18, "900 K": 1.8e+19}, "fermi_level_below_the_valence_band_top_eV": {"300 K": [-0.02, 0.07, 0.29, null], "600 K": [-0.02, 0.04, 0.27, null], "900 K": [0.03, 0.06, 0.23, null]}, "conductivity_mass_in_electron_masses": {"300 K": [0.21, 0.21, 0.24, null], "600 K": [0.22, 0.23, 0.25, null], "900 K": [0.25, 0.25, 0.28, null]}, "seebeck_mass_in_electron_masses": {"300 K": [0.21, 0.22, 0.39, null], "600 K": [0.24, 0.25, 0.39, null], "900 K": [0.33, 0.34, 0.45, null]}, "highest_power_factor_over_relaxation_time_1e10_W_per_m_K2_s": {"300 K": 3.5, "600 K": 16, "900 K": 47}, "doping_at_that_power_factor_per_cm3": {"300 K": 1e+20, "600 K": 4e+20, "900 K": 7e+20}, "seebeck_coefficient_at_that_power_factor_microvolt_per_K": {"300 K": 47, "600 K": 67, "900 K": 106}, "with_a_coefficient_of_at_least_100_microvolt_per_K": {"highest_power_factor_over_relaxation_time_1e10_W_per_m_K2_s": {"300 K": 2.0, "600 K": 11}, "doping_at_that_power_factor_per_cm3": {"300 K": 9e+18, "600 K": 1e+20}, "seebeck_coefficient_at_that_power_factor_microvolt_per_K": {"300 K": 129, "600 K": 100}}, "gap_of_these_bands_eV": 0.27}, "structure": {"origin_choice": 2, "cell": {"a": 4.726, "b": 8.186, "c": 8.682}, "sites": [["Ru", "8a", 0.125, 0.125, 0.125], ["Ga", "16f", 0.125, 0.4556, 0.125]], "relaxed_in": "r²SCAN", "starting_structure": "a calculated one from the Materials Project"}, "ground_state": {"method": "r²SCAN", "program": "dft", "energy_above_hull_meV_per_atom": 0, "magnetic_order": "none"}, "notes_on_the_results": {"notes": ["The undoped crystal's own electrons and holes change the coefficient by 10 μV/K or more up to 10¹⁹ per cm³ at 600 K and up to 10¹⁹ at 900 K, and the second set's often at heavier doping and lower temperature too. Those values hang on the gap, and on giving electrons and holes the same relaxation time. HSE06 gives these bands a gap of 0.59 eV.", "The bands have a gap of 0.27 eV, against a gap of 0.27 eV without spin–orbit coupling.", "Within 0.3 eV of their top, the valence bands have maxima at Γ (one valley) and at a point near k = (0, 0, 0.56) (2 valleys, 0.22 eV lower). Here k is in the reciprocal axes of the conventional cell. Valleys with a barrier of under 15 meV between them count as one.", "A null Seebeck coefficient at one doping is where the Fermi level would lie over 0.5 eV beyond the gap, which wasn't calculated.", "The highest power factor is sought among the dopings of 10¹⁷ to 10²¹ per cm³ that give the coefficient the carriers' own sign, and leave the Fermi level within 0.5 eV of the gap. At 600 and 900 K it is still rising at one of those limits. At 300 and 600 K its coefficient is under 100 μV/K in size, so the carriers' own conduction of heat would leave a poor thermoelectric."]}, "run_times": {"this_property": ["r²SCAN+SOC single point with band energies, 3 runs (6 atoms, 6×6×6 k-mesh): from 8 s (bands at 54 k-points) to 20 s (bands at 254 k-points) on 16 vCPUs (AMD EPYC), summing to 37 s.", "BoltzTraP2, band interpolation and Boltzmann transport (6 atoms, 6 bands, 363 irreducible k-points): 8 s on 4 vCPUs (AMD EPYC).", "BoltzTraP2, band interpolation and search for valleys (6 atoms, 6 bands, 363 irreducible k-points): 5 s on 4 vCPUs (AMD EPYC).", "Together these used 11 vCPU-minutes."]}}